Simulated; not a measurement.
{"formula": "CaCo4Sn2Ge4", "space_group": "I-42m", "property": "optical response and colour of a metal", "method": {"name": "r²SCAN", "program": "dft", "known_error": "In our tests on 21 metals, its reflectance near 633 nm missed the measured one by 4 percentage points in the median, but by 19 to 28 in copper, TiN and AuAl₂, and in an earlier test by 38 in VN."}, "notes": ["The spectrum is that of independent particles, without local fields or spin–orbit coupling. The free electrons' damping isn't calculated, but taken as 0.1 eV. The transitions between bands are smeared by 0.1 eV, and their lifetimes, which would smooth peaks and dips, are left out.", "A reflectance is a flat surface's at normal incidence, and the colour is that of its mirror reflection in daylight. They and ε are means over polarisations. The film is free-standing and has that mean ε, and the sunlight is AM1.5G. The sphere is far smaller than the wavelength, and a value for a range is a mean over photon energy.", "The lowest plasmon is taken as the first energy at which ε₁ rises through zero with an ε₂ under 2, or under 5 if that zero is sharp. The strongest peak of energy loss can lie far higher. Over 8 eV ε₁ often grazes zero, so the plasmon can be many eV wide, and another zero could have counted. Its energy hasn't been tested against measurement.", "The remaining notes are on the crystal's structure and ground state.", "r²SCAN puts the magnetic metals Cr, Fe and Co too low in energy beside many of their compounds, so one that has been made can seem unstable, most of all where that element is among its competing phases."], "structure": {"cell": {"a": 6.53, "c": 8.398}, "sites": [["Ca", "2a", 0, 0, 0], ["Co", "8i", 0.1615, 0.1615, 0.4066], ["Sn", "4c", 0, 0.5, 0], ["Ge", "8i", 0.1783, 0.1783, 0.6988]], "relaxed_in": "r²SCAN", "starting_structure": "a calculated one from the Open Quantum Materials Database"}, "values": {"unscreened_plasma_energy_of_free_electrons_eV": 2.5, "least_unscreened_plasma_energy_over_polarisations_eV": 1.84, "polarisation_of_plasmon_and_onset": "across c", "lowest_plasmon_eV": 16.92, "interband_onset_eV": null, "reflectance_percent": {"450 nm": 51, "550 nm": 55, "633 nm": 53, "650 nm": 53}, "permittivity_at_633_nm": {"ε1": 17, "ε2": 25}, "interband_ε2": {"0.5 eV": 20, "0.75 eV": 9.8, "1 eV": 9.5, "1.25 eV": 11, "1.5 eV": 18, "2 eV": 26, "3 eV": 18, "5 eV": 11}, "colour_CIELAB": {"L*": 78, "a*": -1, "b*": 3, "C*": 3}, "sunlight_absorbed_by_an_opaque_piece_percent": 50, "daylight_through_a_10_nm_film_percent": 16, "width_of_hyperbolic_range_eV": 0.0, "absorption_of_a_small_sphere_in_water_um2_per_um3": {"400 to 700 nm": 9.7, "700 to 1350 nm": 2.4}, "mean_interband_ε2_from_800_to_2500_nm": 12}, "ground_state": {"method": "r²SCAN", "program": "dft", "energy_above_hull_meV_per_atom": 34, "magnetic_order": "none"}, "notes_on_the_results": {"notes": ["The free electrons' plasma energy is 2.50 eV (2.8 across c and 1.8 along c). The plasmon is given for light polarised across c, where the crystal conducts best. That polarisation's ε₁ first rises through zero at 0.66 eV, but with an ε₂ of 13 that is too damped to count as a plasmon. The lowest zero that is sharp, or has little loss, is the plasmon at 16.92 eV.", "Up to 8 eV, the mean ε₂ of the transitions between bands has a local peak of 27 at 2.2 eV. For light polarised across c, the ε₂ of the transitions between bands is already over 1 at 0.3 eV, the lowest energy that is looked at, so no onset is given. A clear window, in which it stays under 1 just above the plasmon, is looked for only where the plasmon lies under 5 eV.", "At 633 nm, depending on the polarisation, it reflects 54% across c and 51% along c, a contrast of 2 points by the unrounded values.", "The absorption of a small sphere of it in water has no strong, clear peak between 0.5 and 5 eV, but rises to 48 μm² per μm³ by 5 eV. The sphere's plasmon needs ε₁ near −3.5 and a small ε₂.", "From 0.3 eV, the lowest energy that is looked at, to 0.66 eV, ε₁ is negative for one polarisation and positive for another, and that is the widest of several such stretches. But to count as hyperbolic it has to be larger in size than ε₂ in both, and no such range is 0.05 eV wide. Within that stretch it comes nearest at 0.44 eV, where ε is −24 + 37i across c and 23 + 17i along c."]}, "run_times": {"this_property": ["r²SCAN single point with independent-particle optics (11 atoms, 7×7×7 k-mesh, 162 bands, k·p interpolation between the k-points): 3.2 min on 4 vCPUs (AMD EPYC)."]}}